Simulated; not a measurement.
{"formula": "SrWON2", "space_group": "Pca2_1", "property": "second-order optical susceptibility", "method": {"name": "r²SCAN perturbation theory to third order, for the electrons at low frequency with the ions held", "program": "The DFT code, with our own scripts for the figures over directions", "known_error": "In our tests on CdTe, ZnGeP₂, GaAs and ZnO, whose gaps in r²SCAN are under 1.5 eV, the largest entries were 1.2, 1.2, 1.35 and 3.2 times those measured with infrared light (ZnO's by Zu et al., arXiv:2304.14532), and a smaller entry was far rougher."}, "notes": ["The response has local fields but no excitons, and keeps r²SCAN's own gap, which is about 1.3 eV on its k-mesh, though a mesh can miss the band edges.", "d is half of χ⁽²⁾, in Voigt's notation with x, y and z along a, b and c. Symmetry, and Kleinman's at low frequency, gives the entries that aren't listed, and all change sign in the inverted crystal.", "A powder's d is Kurtz and Perry's root mean square over orientations, which ignores phase matching. The largest d is a size, without its sign.", "Miller's ratio is the powder's d over the cube of the mean linear susceptibility.", "The values leave out spin–orbit coupling.", "The remaining notes are on the crystal's structure and ground state.", "The gap in r²SCAN is typically 20 to 30% too narrow, by our tests."], "structure": {"cell": {"a": 5.558, "b": 5.577, "c": 8.393}, "sites": [["Sr", "4a", 0.2424, 0.2456, 0], ["W", "4a", 0.2363, 0.7381, 0.2396], ["O", "4a", 0.0441, 0.032, 0.2762], ["N", "4a", 0.0088, 0.4811, 0.7685], ["N", "4a", 0.2477, 0.7599, 0.0267]], "relaxed_in": "r²SCAN", "starting_structure": "a calculated one from the Open Quantum Materials Database"}, "values": {"powder_d_pm_per_V": 26.0, "largest_d_with_pump_and_harmonic_polarised_alike_pm_per_V": 33.8, "light_polarised_for_that_d": "at θ = 48° from z and φ = 0° from x", "d_pm_per_V": {"d31": 25.1, "d33": 20.0, "d32": 19.9}, "refractive_indices_for_light_polarised": {"along a": 2.952, "along b": 2.731, "along c": 2.589}, "miller_ratio_pm_per_V": 0.089}, "ground_state": {"method": "r²SCAN", "program": "dft", "energy_above_hull_meV_per_atom": 6, "magnetic_order": "none"}, "notes_on_the_results": {"notes": ["The remaining notes are on the crystal's structure and ground state.", "The crystal lies 6 meV per atom above another structure of this formula, one from OQMD in space group P1."]}, "run_times": {"this_property": ["r²SCAN DFPT Raman tensors and χ⁽²⁾ with their ground state (20 atoms, 48 k-points, 320-point k-mesh for the density and further k-points of its own for the field's response): 17 min on 16 vCPUs (Intel Xeon)."]}}